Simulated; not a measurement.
{"formula": "BaSr2PbBr8", "space_group": "Pmmm", "property": "relaxed structure and formation energy", "method": {"name": "r²SCAN+rVV10", "program": "dft"}, "notes": ["The values with spin–orbit coupling rest on a further run, with no atom moved. All the others leave it out. In our tests on four compounds of Pb, formation energies lay 0.12 eV per atom below measured enthalpies on average without the coupling, and 0.03 below with it.", "The hull is built from a list of measured and predicted phases of these elements, in the same method. Most of those were relaxed by a learned potential and then loosely by DFT, which in a few left the potential's cell as it was.", "Without spin–orbit coupling, which lowers free atoms of Tl, Pb, Bi and Po, the cohesive energy is too high.", "A label such as Br1 counts that element's sites, in the structure's order.", "The formation energy is relative to bcc Ba, fcc Sr (ferromagnetic in r²SCAN+rVV10, unlike the real metal; the moments lower that metal by about 8 meV per Sr atom), fcc Pb and solid Br₂.", "Our list of phases has no other structure of this formula, so none was compared.", "Without spin–orbit coupling, the gap in r²SCAN+rVV10 of a halide of Tl or Pb is typically about 10% too narrow.", "With spin–orbit coupling a gap in r²SCAN+rVV10 is usually too narrow, so it needn't be nearer the real one than the gap without."], "structure": {"cell": {"a": 5.266, "b": 7.43, "c": 10.443}, "sites": [["Ba", "1a", 0, 0, 0], ["Sr", "2t", 0.5, 0.5, 0.2551], ["Pb", "1c", 0, 0, 0.5], ["Br", "2o", 0.5, 0.2605, 0], ["Br", "2p", 0.5, 0.2461, 0.5], ["Br", "4u", 0, 0.2549, 0.258]], "relaxed_in": "r²SCAN+rVV10", "before_relaxation": {"source": "a calculated one from the Alexandria database", "space_group": "P2/m", "cell": {"a": 7.072, "b": 9.497, "c": 7.286, "beta": 90.02}, "sites": [["Ba", "1a", 0, 0, 0], ["Sr", "2l", 0.5, 0.2552, 0.5], ["Pb", "1b", 0, 0.5, 0], ["Br", "2m", 0.2729, 0, 0.3564], ["Br", "2n", 0.2643, 0.5, 0.3393], ["Br", "4o", 0.2412, 0.2626, 0.8407]]}}, "values": {"formation_energy_eV_per_atom": -2.084, "energy_above_hull_meV_per_atom": 33, "cohesive_energy_eV_per_atom": 3.84, "band_gap_eV": 3.97, "gap_is_direct": false, "least_direct_gap_eV": 4.12, "density_g_per_cm3": 4.71, "volume_Å3_per_atom": 34.05, "magnetic_order": "none", "formation_energy_with_spin_orbit_eV_per_atom": -2.055, "band_gap_with_spin_orbit_eV": 3.16, "least_direct_gap_with_spin_orbit_eV": 3.24, "dimensions_of_bonding": 3, "is_polar": false, "nearest_neighbours_Å": {"Pb–Br": 3.16, "Sr–Br": 3.18, "Ba–Br": 3.27}, "neighbours": {"Ba": "8 Br (4 at 3.27 and 4 at 3.29 Å) [BaBr₈ cube]", "Sr": "8 Br (2 at 3.18 and 6 at 3.20 Å) [SrBr₈ cube]", "Pb": "8 Br (4 at 3.16 and 4 at 3.21 Å) [PbBr₈ cube]", "Br1": "2 Sr at 3.20 Å and 2 Ba at 3.27 Å", "Br2": "2 Sr at 3.18 Å and 2 Pb at 3.21 Å", "Br3": "1 Pb at 3.16 Å, 2 Sr at 3.20 Å and 1 Ba at 3.29 Å"}, "lowest_mixture_of_other_formulas": [{"formula": "SrBr2", "space_group": "P4/n", "share_of_atoms": 0.375, "formation_energy_eV_per_atom": -2.424, "structure_is_from": "the Materials Project"}, {"formula": "Ba2SrBr6", "space_group": "P-62m", "share_of_atoms": 0.375, "formation_energy_eV_per_atom": -2.517, "structure_is_by_analogy": true}, {"formula": "PbBr2", "space_group": "Pnma", "share_of_atoms": 0.25, "formation_energy_eV_per_atom": -1.055, "structure_is_from": "the Materials Project"}], "energy_above_that_mixture_meV_per_atom": 33}, "notes_on_the_results": {"notes": ["DFT reaches this structure both by itself and after a learned potential has taken the relaxation's first steps. No distortion of lower symmetry was looked for, except any that an order of spins or orbitals brings, so the crystal may be unstable against one.", "The crystal's relaxation began in space group P2/m with 12 atoms in the primitive cell, and ended within 0.03 Å of the higher symmetry of space group Pmmm.", "Through its 8 Br, Ba shares edges with 2 Ba, 8 Sr and 2 Pb. Through its 8 Br, Sr shares edges with 4 Ba, 4 Sr and 4 Pb. Through its 8 Br, Pb shares edges with 2 Ba, 8 Sr and 2 Pb.", "No moments survive from a start with parallel spins.", "The band gap is indirect, from the zone-boundary point k = (0.5, 0, 0) to the zone-boundary point k = (0, 0.5, 0). The least direct gap lies at the zone-boundary point k = (0, 0.5, 0.5). Here k is in the reciprocal axes of the conventional cell."], "on_the_method": {"known_error": "On compounds with a large volume per atom in our tests, it missed measured formation enthalpies by 0.06 eV per atom and volumes by 1.7% on average. Its competing phases and elements may have used any of our builds. Put on one zero, their energies agreed within 0.13 meV per atom in nine of ten, but about one magnetic run in fifty ended in another state."}}, "run_times": {"relaxation_and_ground_state": ["The learned potential PET-MAD, first guess at the structure, which DFT may not use (12 atoms): 10 s on 4 vCPUs (AMD EPYC).", "r²SCAN+rVV10 single point, 3 runs (12 atoms): from 10 s (16 k-points) to 21 s (24 k-points, spin-polarised) on 4 vCPUs (Intel Xeon), summing to 50 s.", "r²SCAN+rVV10 relaxation, 7 runs (12 atoms): from 5 s (16 k-points, 2 steps) to 46 s (24 k-points, 11 steps) on 16 vCPUs (Intel Xeon), summing to 1.9 min.", "r²SCAN+rVV10 single point with band energies, 2 runs (12 atoms, 24 k-points): 10 s (bands at 68 k-points) and 11 s (bands at 41 k-points) on 16 vCPUs (Intel Xeon).", "r²SCAN+rVV10 single point with band energies (12 atoms, 24 k-points, bands at 8 k-points): 13 s on 4 vCPUs (Intel Xeon).", "r²SCAN+rVV10+SOC single point with band energies, 2 runs (12 atoms, 16 k-points): 19 s (bands at 12 k-points) and 21 s (with a search for the band edges over many further k-points) on 16 vCPUs (Intel Xeon).", "Together these used 51 vCPU-minutes."]}}